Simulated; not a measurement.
{"fragment": "I", "formula": "I", "covered_by": "Pt*, 28 in the cell, or 17.7 a nm²", "face": "PtSi(011)", "about": "Part of a network of reactions for the thermal atomic layer deposition of PtSi on itself. The slab was cut from the crystal at rev-vdW-DF2's lattice (a = 5.657, b = 3.626, c = 5.967 Å), and is 8.2 Å thick, with its lowest 50% of atoms held and Si outermost. In rev-vdW-DF2 it had the lowest surface energy of 37 endings of 9 low-index faces that aren't polar, each in its smallest cell, at chemical potentials midway between those of the film's equilibria with its two neighbouring solids. In rev-vdW-DF2's tests of this slab with Cl, CO and an adatom, a finer k-mesh than the energies' moved an energy of adsorption by up to 0.02 eV (1.4%), and more held layers by 0.11 eV (9.7%), where the percentages are of those energies' mean size.", "method": "Plane-wave PAW DFT in our DFT code. rev-vdW-DF2 made the structures and vibrations, from starts that learned potentials proposed, and r²SCAN+rVV10, optB88-vdW and RPBE are single points on those structures. optB88-vdW is close kin to rev-vdW-DF2, so their agreement shows little. RPBE has no dispersion, so it binds large fragments too weakly, to the slab and to each other. A star marks what is adsorbed. Energies are electronic, with no zero-point energy unless they say so. PET-MAD ran with D3 dispersion. The slab is Pt48Si48, with its lowest 48 atoms held, in a cell of 1.58 nm² by 25 Å, with a dipole correction. Its k-mesh is 2×2 shifted for structures and 2×2 shifted for energies, which are extrapolated from a Gaussian smearing of 0.2 eV. Each energy had a search for lower electronic states. rev-vdW-DF2's also tested for a magnet, and the other methods have spin only where it found one. In a bond or a structure the slab's atoms are marked (s) and the layer's (l), and z is from the slab's highest atom under the layer alone. Atoms count as bonded within 1.22 times the sum of their covalent radii plus 0.1 Å, and hollows of different stacking aren't told apart. Wavenumbers are with the slab held still, so by the reduced mass the stretch of a bond to one of its atoms is too low, by up to about half where that atom is much the lighter. The layer is held still too, so the stretch of a heavy atom's bond to one of its light atoms can be several times too low. The layer serves as the surface. Its atoms stay near their places in the lowest arrangement found in which all touch the slab, and none of the slab's moves by over about 1.8 Å. Each energy is taken against that layer alone. Whatever the equation names is added to the whole layer. Whether such a layer would form, or last at a process's temperature, isn't tested here.", "the_layer_alone_in_rev-vdW-DF2": {"copies_by_their_bonds": {"Pt to 1 Si": 14, "Pt to 1 Pt and 2 Si": 4, "Pt to 2 Pt and 1 Si": 4, "Pt to 1 Pt and 1 Si": 4, "Pt to 3 Pt and 2 Si": 2}, "contacts_of_bonding_length_between_copies": {"Pt–Pt": 84}, "it_rebuilds_the_face": "It moves atoms of the slab by up to about 1.1 Å."}, "known_errors": ["Against 9 binding energies of H, O and small molecules on Ru, Rh and Ir, derived from measurements, the mean absolute error was 0.33 eV (29% of the mean size) in rev-vdW-DF2, 0.49 (43%) in r²SCAN+rVV10, 0.33 (29%) in optB88-vdW and 0.29 (25%) in RPBE. In rev-vdW-DF2, all of them were too strong. RPBE's error is mostly that of NH₃ and two alkanes, which it binds too weakly or not at all. In rev-vdW-DF2, 7 differences between them of over 0.2 eV (0.61 on average) were 25% off, and 100% had the right sign. So rev-vdW-DF2 missed our pass mark (0.2 eV and 25%, with differences under 50% off and 85% right in sign). Trends between faces are barely tested. No measured case had a halogen, a precursor or a large ligand, or was on Mo or a compound.", "That check is of clean faces. Among spectators only two values were checked, water's binding among O on Ru and CO's barrier to burning among O on Rh (with 0.44 of a layer, against the measured 0.5), and the mean absolute error was 0.18 eV (20% of the mean size) in rev-vdW-DF2, 0.33 (37%) in r²SCAN+rVV10, 0.18 (21%) in optB88-vdW and 0.27 (30%) in RPBE. These are too few for a pass.", "A lower arrangement may exist. A fragment that is no step's reactant has seldom had such a start.", "Of 161 random states and tops on covered faces, a search twice as long from another seed found one lower by over 0.1 eV for 29 (18%), by 1.12 eV at most, and only a higher one for 25. It found one for 1 of the 2 that had none.", "In 14 random cases with no spin in the narrower cells, VASP's r²SCAN+rVV10 gave the saddles' heights over their two ends within 0.008 eV of this program's on average (1.0% of their mean size), and 0.04 eV at worst."], "search": "The learned potential PET-MAD relaxed 32 starts. Another learned potential relaxed the lowest again, with more starts. DFT relaxed 3 of the proposed structures.", "reaction": "I(g) → I*", "its_energy_eV": {"covered": {"rev-vdW-DF2": -2.88, "r²SCAN+rVV10": -2.92, "optB88-vdW": -2.89, "RPBE": -2.23, "range": "0.69 eV, 25% of their mean size (0.04 eV without RPBE)", "signs": "agree"}, "clean": {"rev-vdW-DF2": -2.73, "r²SCAN+rVV10": -2.89, "optB88-vdW": -2.72, "RPBE": -2.31}}, "rise_from_the_clean_face_eV": {"rev-vdW-DF2": -0.15, "r²SCAN+rVV10": -0.04, "optB88-vdW": -0.17, "RPBE": 0.09, "range": "0.26 eV, 231% of their mean size (0.13 eV without RPBE)", "signs": "differ, but only by RPBE's"}, "in_rev-vdW-DF2": {"bonded": "I to 3 Pt", "bonded_on_the_clean_face": "I to 1 Si", "bonds_to_the_slab_Å": {"I1–Pt(l)": [2.67, 2.73, 2.95]}, "bader_charge_e": 0.08, "work_function_eV": {"the_layer_alone": 5.58, "with_it": 5.42}, "wavenumbers_cm-1": "58 66 117", "structure_Å": "I1 0.00 0.00 3.39; Pt(l) 2.36 -0.48 2.11; Pt(l) -1.87 0.85 1.28; Pt(l) 0.23 -2.34 2.12"}, "run_times": ["a search for a fragment's layers with the learned potential PET-MAD (128 atoms): 9,086 s on 16 vCPUs (AMD EPYC).", "anneals by molecular dynamics, and relaxations with a learned potential, and not DFT (124 atoms): 121 s on one shared H100.", "relaxations with a learned potential, and not DFT, 2 runs (124 to 125 atoms): 1 to 4 s each on one shared H100.", "rev-vdW-DF2 relaxation of a slab in our DFT code, 8 runs (124 to 125 atoms): 126 to 484 s each on 16 vCPUs (AMD EPYC, Intel Xeon).", "rev-vdW-DF2 single point on a slab in our DFT code, with a search for lower electronic states, 4 runs (124 to 125 atoms): 41 to 824 s each on 16 vCPUs (AMD EPYC, Intel Xeon).", "a search for a fragment's poses with the learned potential PET-MAD (125 atoms): 87 s on 16 vCPUs (AMD EPYC).", "r²SCAN+rVV10 single point on a slab in our DFT code, with a search for lower electronic states, 2 runs (124 to 125 atoms): 319 to 376 s each on 16 vCPUs (AMD EPYC, Intel Xeon).", "optB88-vdW single point on a slab in our DFT code, with a search for lower electronic states, 2 runs (124 to 125 atoms): 80 to 194 s each on 16 vCPUs (AMD EPYC, Intel Xeon).", "RPBE single point on a slab in our DFT code, with a search for lower electronic states, 2 runs (124 to 125 atoms): 50 to 65 s each on 16 vCPUs (AMD EPYC).", "rev-vdW-DF2 force constants of an adsorbate by finite differences in our DFT code (125 atoms): 195 s on 16 vCPUs (AMD EPYC)."]}